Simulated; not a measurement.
{"what": "the Si 2p and C 1s XPS lines at a defect", "defect": "a vacancy of C", "place": "6.8 Å into the 4H-SiC from interface 2, 4H-SiC(11-20) under SiO₂", "stack": "SiO₂ on 4H-SiC(11-20)", "series": ["XPS lines: the C vacancy in a stack of SiO₂ on 4H-SiC(11-20), by its depth at interface 2, 4H-SiC(11-20) under SiO₂"], "model": "The clean cell has 247 atoms and is 10.7 × 10.1 Å in the plane. It repeats 15 Å of 4H-SiC and 11 Å of amorphous SiO₂, with no vacuum. In the plane the 4H-SiC has r²SCAN's lattice constant (a = 3.078 Å). The film is one small, fully bonded network of about 2.2 g/cm³, which stands in for the glass. Interface 1 has seven Si–O, four C–Si and three C–O bonds to the film. Interface 2 has seven Si–O, five C–Si and two C–O bonds to the film. The cell is one of 48 networks that were annealed by switching bonds under a model of springs, with four H atoms on chosen sorts of site. The learned potential PET-MAD relaxed the lowest, and r²SCAN chose among eight for a low energy, a clean gap, a small field in the channel and a usual density. The cell was aged until 47 anneals and pushes with PET-MAD proposed nothing that r²SCAN put 0.01 eV lower. r²SCAN then relaxed its atoms and its period. A real interface has many local structures, and this is only one.", "method": "XPS binding energies by ΔSCF in VASP 6.6.1, with plane waves to 420 eV and PAW potentials, in the screened hybrid HSE06, the meta-GGA r²SCAN and the GGA PBEsol, each self-consistent. A binding energy is the total energy with one core electron taken from one atom, less the ground state's, with the atoms held. The valence electrons relax about the hole. The hole is spherical and has no spin, and the other core electrons are frozen, so there are no multiplets, spin–orbit splittings, satellites or widths. The structures were relaxed beforehand in our DFT code's HSE06. The runs have the one k-point (¼, ¼, ¼). The electron leaves the cell, and the hole's periodic images are removed by this study's own solution of Komsa and Pasquarello's model, with the layers' calculated optical permittivities. That leaves a lone hole at its nearest interface, with the thick layer on each side going on for ever, and with any layer of under 8.5 Å between them as it is. No layer has free carriers. The defect has the lowest form that a search found near its site, from starts that were built by rule or proposed by learned potentials. It's named as it was built, and its bonds show what it became. Only a few of the added and near atoms have a hole. Most near ones were picked for a bond to an added atom or for the largest change of their potential in our DFT code, so they aren't typical. Each charge has the spin that a search for lower electronic states found in our DFT code, and keeps it with the hole. Of the charges that stayed at the defect, those given are up to three that HSE06 has lowest as the Fermi level crosses the gap of 4H-SiC, with the one at its top, and the neutral one of a bare O vacancy. None under −4 was tried, and those over +4 only for some impurities and added protons. The defect's own images are removed by that model too, with static permittivities, and its cell is lined up with the clean stack at the far atoms. The PAW files are C, H, O and Si_GW. VASP's warning from BRMIX comes once, as a charged cell's run starts from neutral atoms' densities, and is harmless there. Where mixing didn't settle, a run went on by direct minimisation, and any error from FEXCP is that first try's.", "known_errors": "Against measurements, this study's HSE06 values (r²SCAN's at metals) were off on average by 0.32 eV (28.4%) in 55 shifts of atoms at interfaces or defects (with the right sign in 50 of the 51 of 0.3 eV or more), 0.33 eV (12.1%) in 16 shifts between layers (with the right sign in 16 of the 16 of 0.3 eV or more) and 0.42 eV (42% of a typical shift of 1 eV) in 38 lines counted from another element's or from a metal's Fermi level. Our marks are 25% with nine right signs in ten for each of the first two groups, and 0.5 eV for the third. By those, the first misses. Without GeO₂'s values, whose miss led us to change Ge's PAW file, the first group was 0.29 eV (26.6%) off, and the first misses. 49 more measured values have no calculated one. A measured peak's assignment to a bonding is itself often inferred, and some were measured on another shell, as Ga's and Ge's 3d. Of the shifts in the first two groups, Si's 36 were 0.20 eV (10.8%) off. As a test of the frozen core, HSE06's shifts between gas molecules were set against all-electron ΔSCF in PySCF: Si 2p was, on average over 5 shifts, 0.26 eV (12%) too large; C 1s was, on average over 6 shifts, 0.09 eV (2%) off, mostly too large. In r²SCAN, a cell of twice the area moved six shifts in three clean stacks by up to 0.04 eV (4% of a shift of 1 eV), and a 4 × 4 mesh of k-points by up to 0.01. A shift between two layers includes this model's interface dipole. Its error can only be judged from the band offsets, which have the functional's own error too. Over this study's defects the size checks average 0.02, 0.03 and 0.07 eV at charges 0, ±1 and ±2 (about 9, 3 and 6% of the initial-state changes), though far-reaching forms have none. At ±3 and ±4, where few have one, the correction for the defect's images averages 0.4 eV (25%). No higher charge has one, so those are the least sure. ", "notes": ["No value is given where the hole pulls an empty level under the filled ones, and draws electrons into it, which sudden photoemission need not do. That is so in PBEsol for Si69 in charge +2."], "conventions": "A shift is positive where the binding energy is higher, and counts from a layer's mean line in the clean stack: Si 2p and C 1s from that of the 4H-SiC. A mean line is that of the layer's regular inner atoms, with their mean initial state and the mean screening of up to three of them. A shift's initial-state part is that of the core's Kohn–Sham level in the ground state, and its final-state part is the rest, which comes from how the hole is screened. Each binding energy is calculated as a difference from the same line in a gas, and put on an absolute scale by the measured Si 2p at 107.3 eV in SiH₄ (as given in Ozaki, arXiv:1607.05544, 2016) and C 1s at 290.91 eV in CH₄ (as given in Huang, J. Chem. Theory Comput., 20, 7990, 2024). A shift uses no measured value. The valence edge of 4H-SiC is its bulk's, at the layer's middle in the clean stack, in each functional's own bands, and a crystal's includes spin–orbit coupling. Its distance from this cell's last filled level is our DFT code's, with r²SCAN's for PBEsol. A measurement from the Fermi level is higher by that level's height over the edge. An IAO charge is an atom's charge in our DFT code's intrinsic atomic orbitals, in HSE06, without the hole. Atoms keep their numbers in the clean stack. A depth counts from the plane that divides two layers, which an interface's own atoms can lie on either side of. Both interfaces are 4H-SiC(11-20) under SiO₂. Added atoms follow the last. A change is an atom's binding energy with the defect, less its own in the clean stack. Places in Å count from the defect's centre, with z across the layers. A size check is what a cell of twice the area, relaxed again, would add to a line's initial-state part, going by the potential at that atom in our DFT code's HSE06. The values don't include it.", "mean_lines_of_the_clean_stack": [{"line": "Si 2p", "layer": "4H-SiC", "inner_atoms": 48, "of_which_a_hole_counts_in_the_mean": 1, "shift_eV": "the zero", "Si 2p binding energy from the valence edge of 4H-SiC, eV": {"HSE06": 99.23, "r²SCAN": 99.61, "PBEsol": 99.81}, "standard_deviation_of_their_initial_state_shifts_in_PBEsol_eV": 0.04, "slope_of_the_layer's_initial_state_shifts_along_z_in_PBEsol_eV_per_nm": -0.04, "part of the line that is screening by the other layers, in the continuum model, eV": 0.04}, {"line": "C 1s", "layer": "4H-SiC", "inner_atoms": 48, "of_which_a_hole_counts_in_the_mean": 1, "shift_eV": "the zero", "C 1s binding energy from the valence edge of 4H-SiC, eV": {"HSE06": 281.5, "r²SCAN": 281.83, "PBEsol": 282.27}, "standard_deviation_of_their_initial_state_shifts_in_PBEsol_eV": 0.05, "slope_of_the_layer's_initial_state_shifts_along_z_in_PBEsol_eV_per_nm": -0.04, "part of the line that is screening by the other layers, in the continuum model, eV": 0.04}, {"line": "Si 2p", "layer": "amorphous SiO₂", "inner_atoms": 14, "of_which_a_hole_counts_in_the_mean": 3, "shift_eV": {"HSE06": 2.46, "r²SCAN": 2.53, "PBEsol": 2.36}, "Si 2p binding energy from the valence edge of 4H-SiC, eV": {"HSE06": 101.69, "r²SCAN": 102.14, "PBEsol": 102.17}, "standard_deviation_of_their_initial_state_shifts_in_PBEsol_eV": 0.17, "slope_of_the_layer's_initial_state_shifts_along_z_in_PBEsol_eV_per_nm": -0.17, "part of the line that is screening by the other layers, in the continuum model, eV": -0.17}], "the_same_atoms_in_the_clean_stack": [{"atom": "Si69", "place": "6.9 Å into the 4H-SiC from interface 2", "bonds_angstrom": {"C50": 1.871, "C82": 1.876, "C76": 1.881, "C70": 1.889}, "iao_charge": 1.07, "Si 2p shift, eV": {"HSE06": -0.06, "r²SCAN": -0.06, "PBEsol": -0.06}, "parts_of_PBEsol's_shift_eV": {"initial_state": -0.07, "final_state": 0.01}}, {"atom": "C38", "place": "3.8 Å into the 4H-SiC from interface 2", "bonds_angstrom": {"Si39": 1.883, "Si37": 1.891, "Si51": 1.893, "Si19": 1.893}, "iao_charge": -1.05, "C 1s shift, eV": {"HSE06": 0.11, "r²SCAN": 0.1, "PBEsol": 0.09}, "parts_of_PBEsol's_shift_eV": {"initial_state": 0.09, "final_state": 0.0}}], "with_the_defect": [{"charge": "+2", "net_spin_moment_mu_B": 0, "Fermi levels at which our DFT code's HSE06 has it lowest of the charges that stayed at the defect, in eV over the valence edge of 4H-SiC where that layer comes nearest, in a gap of 3.13 eV": [0.0, 1.56], "place": "6.9 Å into the 4H-SiC from interface 2", "atoms_with_a_hole": [{"atom": "Si69", "which": "2.1 Å from the defect's centre", "place": "6.9 Å into the 4H-SiC from interface 2", "bonds_angstrom": {"C50": 1.825, "C82": 1.827, "C76": 1.836}, "bond_angles_degrees": [114, 114, 115], "iao_charge": 0.97, "Si 2p shift, eV": {"HSE06": 1.11, "r²SCAN": 0.96}, "change_eV": {"HSE06": 1.17, "r²SCAN": 1.01}, "size_check_eV": 0.03}, {"atom": "C38", "which": "3.1 Å from the defect's centre", "place": "3.8 Å into the 4H-SiC from interface 2", "bonds_angstrom": {"Si51": 1.85, "Si39": 1.887, "Si37": 1.893, "Si19": 1.936}, "iao_charge": -1.03, "C 1s shift, eV": {"HSE06": 1.05, "r²SCAN": 1.01, "PBEsol": 0.93}, "parts_of_PBEsol's_shift_eV": {"initial_state": 1.12, "final_state": -0.19}, "change_eV": {"HSE06": 0.94, "r²SCAN": 0.91, "PBEsol": 0.84}, "parts_of_PBEsol's_change_eV": {"initial_state": 1.03, "final_state": -0.19}, "size_check_eV": 0.0}], "near_atoms_angstrom": {"Si71": [1.88, 0.67, -0.02], "Si51": [-0.94, 0.67, -1.64], "Si83": [-0.96, 0.68, 1.65], "Si69": [0.01, -2.06, 0.02], "C90": [2.65, -0.01, 1.52], "C76": [-1.77, -2.49, 0.0], "C50": [0.91, -2.5, -1.5], "C96": [-2.66, 0.0, 1.51], "C102": [0.0, 0.0, 3.06], "C38": [0.02, -0.01, -3.07], "C64": [-2.66, 0.0, -1.53], "C52": [-0.89, 2.52, -1.52], "C72": [1.77, 2.52, -0.02], "C58": [2.65, -0.01, -1.56], "C82": [0.9, -2.5, 1.55], "C84": [-0.89, 2.53, 1.55], "Si65": [0.0, 3.15, 0.01]}, "PBEsol's initial-state changes of the near atoms' lines, with no hole, eV": {"Si71 2p": 1.35, "Si51 2p": 1.37, "Si83 2p": 1.36, "Si69 2p": 1.42, "C90 1s": 0.99, "C76 1s": 1.01, "C50 1s": 1.01, "C96 1s": 1.01, "C102 1s": 1.01, "C38 1s": 1.03, "C64 1s": 1.0, "C52 1s": 1.03, "C72 1s": 1.01, "C58 1s": 0.99, "C82 1s": 1.0, "C84 1s": 1.02, "Si65 2p": 0.86}}, {"charge": "0", "net_spin_moment_mu_B": 0, "Fermi levels at which our DFT code's HSE06 has it lowest of the charges that stayed at the defect, in eV over the valence edge of 4H-SiC where that layer comes nearest, in a gap of 3.13 eV": [1.63, 2.76], "place": "6.9 Å into the 4H-SiC from interface 2", "atoms_with_a_hole": [{"atom": "Si69", "which": "1.8 Å from the defect's centre", "place": "7.1 Å into the 4H-SiC from interface 2", "bonds_angstrom": {"C82": 1.861, "C76": 1.866, "C50": 1.965}, "bond_angles_degrees": [104, 105, 114], "iao_charge": 0.76, "Si 2p shift, eV": {"HSE06": -0.42, "r²SCAN": -0.47, "PBEsol": -0.4}, "parts_of_PBEsol's_shift_eV": {"initial_state": 0.11, "final_state": -0.51}, "change_eV": {"HSE06": -0.36, "r²SCAN": -0.41, "PBEsol": -0.34}, "parts_of_PBEsol's_change_eV": {"initial_state": 0.18, "final_state": -0.52}, "size_check_eV": 0.0}, {"atom": "C38", "which": "3.1 Å from the defect's centre", "place": "3.7 Å into the 4H-SiC from interface 2", "bonds_angstrom": {"Si39": 1.877, "Si51": 1.877, "Si19": 1.878, "Si37": 1.884}, "iao_charge": -1.05, "C 1s shift, eV": {"HSE06": -0.03, "r²SCAN": -0.04, "PBEsol": -0.03}, "parts_of_PBEsol's_shift_eV": {"initial_state": 0.06, "final_state": -0.09}, "change_eV": {"HSE06": -0.14, "r²SCAN": -0.13, "PBEsol": -0.12}, "parts_of_PBEsol's_change_eV": {"initial_state": -0.03, "final_state": -0.09}, "size_check_eV": 0.0}], "near_atoms_angstrom": {"Si83": [-0.91, 0.39, 1.55], "Si69": [-0.1, -1.83, 0.22], "Si51": [-0.68, 0.72, -1.56], "Si71": [1.69, 0.71, -0.2], "C50": [0.86, -2.39, -1.4], "C90": [2.55, 0.0, 1.43], "C64": [-2.53, 0.03, -1.49], "C84": [-0.87, 2.39, 1.5], "C76": [-1.82, -2.54, 0.04], "C102": [-0.03, -0.05, 3.13], "C52": [-0.87, 2.58, -1.55], "C72": [1.79, 2.58, -0.05], "C96": [-2.73, -0.05, 1.55], "C38": [0.06, 0.03, -3.14], "C82": [0.89, -2.56, 1.61], "Si65": [0.0, 3.15, 0.0], "C58": [2.71, 0.03, -1.62]}, "PBEsol's initial-state changes of the near atoms' lines, with no hole, eV": {"Si83 2p": 0.17, "Si69 2p": 0.18, "Si51 2p": 0.19, "Si71 2p": 0.18, "C50 1s": 0.46, "C90 1s": 0.43, "C64 1s": 0.4, "C84 1s": 0.43, "C76 1s": -0.06, "C102 1s": -0.05, "C52 1s": -0.03, "C72 1s": -0.02, "C96 1s": -0.05, "C38 1s": -0.03, "C82 1s": -0.07, "Si65 2p": -0.02, "C58 1s": -0.04}}, {"charge": "−2", "net_spin_moment_mu_B": 0, "Fermi levels at which our DFT code's HSE06 has it lowest of the charges that stayed at the defect, in eV over the valence edge of 4H-SiC where that layer comes nearest, in a gap of 3.13 eV": [2.77, 3.13], "place": "6.9 Å into the 4H-SiC from interface 2", "new_bonds_angstrom": {"Si51–Si69": 2.46, "Si51–Si71": 2.46, "Si51–Si83": 2.48}, "atoms_with_a_hole": [{"atom": "Si69", "which": "1.8 Å from the defect's centre", "place": "6.7 Å into the 4H-SiC from interface 2", "bonds_angstrom": {"C50": 1.89, "C76": 1.895, "C82": 1.953, "Si51": 2.463}, "iao_charge": 0.63, "Si 2p shift, eV": {"HSE06": -1.8, "r²SCAN": -1.79, "PBEsol": -1.61}, "parts_of_PBEsol's_shift_eV": {"initial_state": -1.25, "final_state": -0.36}, "change_eV": {"HSE06": -1.74, "r²SCAN": -1.74, "PBEsol": -1.55}, "parts_of_PBEsol's_change_eV": {"initial_state": -1.18, "final_state": -0.37}, "size_check_eV": -0.02}, {"atom": "C38", "which": "3.0 Å from the defect's centre", "place": "3.8 Å into the 4H-SiC from interface 2", "bonds_angstrom": {"Si39": 1.851, "Si37": 1.854, "Si19": 1.869, "Si51": 2.155}, "iao_charge": -1.08, "C 1s shift, eV": {"HSE06": -1.39, "r²SCAN": -1.38, "PBEsol": -1.26}, "parts_of_PBEsol's_shift_eV": {"initial_state": -1.05, "final_state": -0.21}, "change_eV": {"HSE06": -1.49, "r²SCAN": -1.48, "PBEsol": -1.35}, "parts_of_PBEsol's_change_eV": {"initial_state": -1.14, "final_state": -0.21}, "size_check_eV": 0.03}], "near_atoms_angstrom": {"Si51": [-0.58, 0.4, -1.01], "Si69": [-0.08, -1.84, -0.12], "Si71": [1.71, 0.69, -0.16], "Si83": [-0.99, 0.7, 1.42], "C52": [-0.85, 2.45, -1.45], "C90": [2.59, 0.03, 1.46], "C82": [0.85, -2.45, 1.49], "C64": [-2.61, -0.03, -1.47], "C102": [-0.06, 0.05, 3.01], "C38": [0.07, -0.06, -3.02], "C50": [0.94, -2.59, -1.53], "C76": [-1.82, -2.57, 0.02], "C72": [1.81, 2.59, -0.02], "Si65": [0.0, 3.16, 0.03], "C96": [-2.75, 0.01, 1.57], "C58": [2.75, -0.02, -1.6], "C84": [-0.93, 2.6, 1.59]}, "PBEsol's initial-state changes of the near atoms' lines, with no hole, eV": {"Si51 2p": -0.89, "Si69 2p": -1.18, "Si71 2p": -1.27, "Si83 2p": -1.29, "C52 1s": -0.98, "C90 1s": -0.49, "C82 1s": -0.48, "C64 1s": -1.0, "C102 1s": -0.52, "C38 1s": -1.14, "C50 1s": -0.94, "C76 1s": -0.92, "C72 1s": -0.87, "Si65 2p": -0.89, "C96 1s": -0.93, "C58 1s": -0.97, "C84 1s": -0.87}}], "agreement_of_the_functionals_on_the_changes": {"margin": 0.1, "all methods": {"on_each_atom's_sign": {"agree": 6, "disagree": 0}, "on_each_pair's_order": {"agree": 14, "disagree": 0, "too_close_to_tell": 1}}, "r²SCAN against HSE06": {"on_each_atom's_sign": {"agree": 6, "disagree": 0}, "on_each_pair's_order": {"agree": 14, "disagree": 0, "too_close_to_tell": 1}, "mean_difference": -0.0367, "mean_absolute_difference_as_percent_of_the_mean_size": 4.5, "mean_absolute_difference_in_changes_between_atoms_as_percent_of_their_mean_size": 4.8}, "PBEsol against HSE06": {"on_each_atom's_sign": {"agree": 5, "disagree": 0}, "on_each_pair's_order": {"agree": 10, "disagree": 0}, "mean_difference": 0.054, "mean_absolute_difference_as_percent_of_the_mean_size": 10.1, "mean_absolute_difference_in_changes_between_atoms_as_percent_of_their_mean_size": 10.4}}, "median minutes for one hole on 32 CPUs, with each functional starting from the last one's orbitals": {"PBEsol": 2.5, "r²SCAN": 3.3, "HSE06": 14.4}, "run_times": ["single points of the ground state in VASP, in PBEsol, then r²SCAN, then HSE06, 4 runs (246 to 247 atoms): 1,082 to 2,093 s each on 32 vCPUs (AMD EPYC).", "single points with a core hole in VASP, in PBEsol, then r²SCAN, then HSE06, 13 runs (246 to 247 atoms): 1,052 to 1,412 s each on 32 vCPUs (AMD EPYC).", "single points with a core hole and no empty bands in VASP, from PBEsol's ground state, in PBEsol (246 atoms): 206 s on 32 vCPUs (AMD EPYC)."]}